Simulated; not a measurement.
{"formula": "Mg4Pd2AgAu", "space_group": "R-3m", "property": "plasma frequency and Fermi velocity", "method": {"name": "r²SCAN", "program": "The DFT code and BoltzTraP2 26.3.1", "known_error": "In our tests on 28 metals, its plasma frequencies missed the measured ones by 13% in the median and were mostly too high, most of all in the magnets Fe and FeSn, at 1.7 and 2.6 times the measured."}, "notes": ["BoltzTraP2 interpolated the bands from 396 irreducible k-points. The sums over the Fermi surface are at 300 K, without spin–orbit coupling. The plasma frequency is Drude's, unscreened. All electrons are taken to have one mean free path λ, which isn't calculated. Correlations that make electrons heavier are left out."], "values": {"plasma_frequency_eV": 7.57, "rms_fermi_velocity_1e5_m_per_s": 10.8, "resistivity_times_mean_free_path_1e-16_ohm_m2": 9.59, "lowest_plasma_frequency_eV": 7.39, "highest_plasma_frequency_eV": 7.66, "resistivity_times_mean_free_path_along_best_axis_1e-16_ohm_m2": 9.44, "resistivity_times_mean_free_path_along_worst_axis_1e-16_ohm_m2": 9.89}, "structure": {"cell": {"a": 4.552, "c": 22.31}, "sites": [["Mg", "6c", 0, 0, 0.1263], ["Mg", "6c", 0, 0, 0.3762], ["Pd", "6c", 0, 0, 0.2517], ["Ag", "3a", 0, 0, 0], ["Au", "3b", 0, 0, 0.5]], "relaxed_in": "r²SCAN", "starting_structure": "a calculated one from the Alexandria database"}, "ground_state": {"method": "r²SCAN", "program": "dft", "energy_above_hull_meV_per_atom": 12, "magnetic_order": "none"}, "notes_on_the_results": {"notes": ["The plasma frequency is 7.66 eV in the ab plane and 7.39 along c, with a root mean square of 7.57. On their own k-mesh, these sums have 0.31 states per eV and atom at the Fermi level.", "The resistivity times λ is 9.44 × 10⁻¹⁶ Ω m² in the ab plane and 9.89 along c, with a harmonic mean of 9.59."]}, "run_times": {"this_property": ["r²SCAN single point with band energies (8 atoms, 392 k-points, bands at 58 k-points): 11 s on 4 vCPUs (AMD EPYC).", "r²SCAN single point with band energies, 4 runs (8 atoms, 392 k-points): from 8 s (bands at 169 k-points) to 14 s (bands at 320 k-points) on 16 vCPUs (AMD EPYC), summing to 49 s.", "BoltzTraP2, band interpolation and Boltzmann transport, 3 runs (8 atoms): from 10 s (4 bands, 58 irreducible k-points) to 11 s (5 bands, 396 irreducible k-points) on 4 vCPUs (AMD EPYC), summing to 32 s.", "Together these used 16 vCPU-minutes."]}}